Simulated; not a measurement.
{"formula": "Ta2WRu", "space_group": "Fm-3m", "property": "plasma frequency and Fermi velocity", "method": {"name": "r²SCAN", "program": "The DFT code and BoltzTraP2 26.3.1", "known_error": "In our tests on 28 metals, its plasma frequencies missed the measured ones by 13% in the median and were mostly too high, most of all in the magnets Fe and FeSn, at 1.7 and 2.6 times the measured."}, "notes": ["BoltzTraP2 interpolated the bands from 1661 irreducible k-points. The sums over the Fermi surface are at 300 K, without spin–orbit coupling. The plasma frequency is Drude's, unscreened. All electrons are taken to have one mean free path λ, which isn't calculated. Correlations that make electrons heavier are left out."], "values": {"plasma_frequency_eV": 3.8, "rms_fermi_velocity_1e5_m_per_s": 6.4, "resistivity_times_mean_free_path_1e-16_ohm_m2": 23.1}, "structure": {"cell": {"a": 6.378}, "sites": [["Ta", "8c", 0.25, 0.25, 0.25], ["W", "4a", 0, 0, 0], ["Ru", "4b", 0.5, 0.5, 0.5]], "relaxed_in": "r²SCAN", "starting_structure": "a calculated one from the Materials Project"}, "ground_state": {"method": "r²SCAN", "program": "dft", "energy_above_hull_meV_per_atom": 0, "magnetic_order": "none"}, "notes_on_the_results": {"notes": ["On their own k-mesh, these sums have 0.22 states per eV and atom at the Fermi level."]}, "run_times": {"this_property": ["r²SCAN single point with band energies, 5 runs (4 atoms, 9×9×9 k-mesh): from 6 s (bands at 47 k-points) to 12 s (bands at 320 k-points) on 4 vCPUs, summing to 42 s.", "BoltzTraP2, band interpolation and Boltzmann transport, 5 runs (4 atoms, 4 bands): from 7 s (47 irreducible k-points) to 50 s (1,661 irreducible k-points) on 4 vCPUs (AMD EPYC), summing to 90 s.", "r²SCAN single point with band energies, 3 runs (4 atoms, 9×9×9 k-mesh): from 10 s (bands at 320 k-points) to 11 s (bands at 680 k-points) on 4 vCPUs (AMD EPYC), summing to 31 s.", "r²SCAN single point with band energies (4 atoms, 9×9×9 k-mesh, bands at 1,661 k-points): 10 s on 16 vCPUs (AMD EPYC).", "Together these used 14 vCPU-minutes."]}}